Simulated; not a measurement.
{"material": "amorphous SiO₂/largely crystalline HfO₂ with an oxide layer of 75% Lu and 25% Al", "family": "dipole layers between amorphous silica and largely crystalline hafnia", "design": {"dopant": "Al", "codopant": "Lu", "share": 75}, "added_cations_1e14_per_cm2": {"Al": 1.81, "Lu": 5.44}, "method": "Learned potentials made this structure. NEP89 quenched the two films, and PET-MAD relaxed them, and then, with every mass set to 25 u, melted the middle of the stack at 5000 K, held it at 3200 K for 4.5 ps, cooled it to 1400 K in 9 ps and then to 100 K, and relaxed it. r²SCAN at 500 eV (PAW, Γ point, dipole correction) then relaxed it for up to 12 steps, towards 0.12 eV/Å. Atoms tagged 0 stayed where the potentials put them, and those tagged 2 moved as one body. The undoped stacks' and crystalline oxides' values were calculated beforehand in the DFT code, with the same PAW files. A threshold shift is the vacuum step of a blank, which is the same stack with a layer of HfO₂, less this stack's.", "check_against_measurements": "This method missed its check: for six elements, differences between mean shifts were 0.32 V off, where 0.25 was allowed and predicting no change gives 0.44. That supports a large change's direction, and not its size. The other quantities are unchecked. Measured with Al alone, in other stacks: +40 mV for each 10¹⁴/cm² (Suarez-Segovia et al., IEEE Electron Device Letters), and +0.12 V for 0.56 nm of its oxide (Zheng et al., IEEE Transactions on Electron Devices, 2022). No measured shift was compared for Lu.", "limits": "There is no silicon channel, gate metal or fixed charge, and the layer was put at the interface by hand. The potentials have no explicit long-range electrostatics. PET-MAD's energies favour large dipoles more than r²SCAN's do, so it probably exaggerates differences between layers. The slab's free faces can set its gap. The melt's height is fixed by an assumed volume for each oxide, which the added thickness mostly repeats.", "note": "This is one small glass. Its step scatters from glass to glass by 0.6 to 1.2 V, depending on the layer, so only the mean of many is a prediction. A state's shares are as the DFT code divides it among the atoms, and another division would give other shares.", "zero_of_the_shifts": "The blank only adds HfO₂ to HfO₂, which should shift nothing, yet its vacuum step lies 0.26 ± 0.05 V from that of the stack with no layer, for an unknown cause. So the zero of these shifts is unsure by about that much, and those from the blank were mostly more negative than the measured ones. This layer's mean shift is negative from the blank and positive from the stack with no layer, so the calculation doesn't show which way it moves a threshold.", "threshold_shift_of_all_cells_V": {"mean": -0.116, "standard_error": 0.075, "cells": 128, "mean_from_the_stack_with_no_layer": 0.149}, "r2SCAN": {"vacuum_step_hafnia_less_silica_eV": -1.685, "slab_gap_eV": 4.204, "highest_filled_state_shares": {"O": 0.9, "Si": 0.03, "Hf": 0.01, "Lu": 0.06, "Al": 0.0}, "lowest_empty_state_shares": {"O": 0.41, "Si": 0.0, "Hf": 0.59, "Lu": 0.0, "Al": 0.0}, "threshold_shift_V": -0.211, "largest_force_left_eV_per_angstrom": 0.221, "dopants": {"Al": {"effective_coordination_number": 4.57, "oxygen_bond_angstrom": 1.853, "share_of_its_oxygens_on_Si": 0.33, "share_of_its_oxygens_on_Hf": 0.56}, "Lu": {"effective_coordination_number": 5.39, "oxygen_bond_angstrom": 2.222, "share_of_its_oxygens_on_Si": 0.44, "share_of_its_oxygens_on_Hf": 0.6}}, "Si_O_Si_bridges": 42, "oxygens_on_one_Si": 12, "O_O_bonds": 0}, "structure_from_the_learned_potentials": {"cell_angstrom": [10.5, 10.5, 29.0], "elements": "O O O O Si Si O Si Si Si Si O O Si O O O O Si O O O Si O O O Si Si O Si Si Si Si O O O O Si O O O Si O Si O O O O Si O O O O O O Si Si O Si O O O O O Si O O O O Si O O Hf O O O O O O O O O O O O O O Hf O Hf O Hf O O Hf O O O O O Hf Hf O Hf O O O O O Hf O Hf Hf Hf O Hf O Hf O Hf O O O O O O Hf Hf Hf O Hf O O O Hf Hf Hf O O O O Hf Hf O Lu O O Al Lu Lu O Lu O O O O O Lu O O O Lu O Al", "tags": "11100110101111110100100100100100010101110111101110000011010011101010010111211112112221122211221212112121222222211222121212121112221211212112111211111111111111111111", "positions_angstrom": [[10.312, 2.288, 11.844], [10.011, 6.338, 16.254], [8.959, 5.428, 12.142], [1.158, 9.436, 7.335], [10.282, 9.322, 8.141], [5.856, 4.8, 13.765], [3.607, 10.133, 12.712], [3.871, 9.848, 6.649], [1.209, 2.968, 12.297], [7.702, 5.45, 6.6], [3.912, 0.199, 9.54], [4.681, 6.861, 11.284], [0.742, 6.187, 10.812], [9.549, 7.885, 16.458], [5.884, 8.808, 12.672], [1.073, 3.912, 13.581], [6.388, 6.367, 6.401], [1.006, 9.809, 12.106], [8.786, 3.986, 8.994], [4.925, 8.612, 6.479], [10.311, 4.381, 9.243], [4.45, 1.598, 8.97], [5.206, 7.167, 7.162], [6.05, 0.759, 13.115], [5.641, 7.363, 8.727], [8.546, 9.056, 5.561], [5.095, 7.361, 12.79], [4.771, 2.083, 7.457], [7.656, 3.997, 5.866], [1.165, 4.864, 9.955], [1.164, 9.407, 5.723], [3.706, 4.853, 8.057], [9.131, 0.048, 5.964], [4.793, 5.0, 9.297], [3.899, 6.18, 7.122], [8.036, 3.663, 10.373], [9.299, 10.493, 7.594], [7.623, 4.822, 11.432], [10.178, 0.873, 14.126], [4.264, 4.528, 14.057], [9.624, 7.906, 7.68], [10.093, 9.47, 11.36], [0.492, 6.473, 13.461], [9.363, 1.404, 12.84], [5.09, 10.246, 10.6], [0.422, 7.996, 5.315], [2.57, 0.382, 10.394], [6.975, 6.049, 10.584], [5.514, 6.31, 9.965], [3.931, 3.467, 7.225], [6.352, 2.299, 7.325], [4.395, 0.877, 6.414], [0.125, 0.099, 5.257], [2.744, 9.601, 5.464], [8.98, 0.033, 11.941], [2.296, 0.262, 11.989], [9.46, 7.758, 6.045], [9.589, 7.992, 11.777], [7.792, 2.586, 6.671], [8.871, 6.288, 5.825], [6.422, 4.225, 12.347], [3.288, 2.053, 16.977], [0.177, 9.06, 16.752], [8.246, 1.367, 5.682], [5.155, 10.254, 12.236], [8.867, 2.793, 7.883], [1.772, 3.804, 11.018], [2.251, 5.004, 8.756], [7.91, 5.144, 8.206], [10.212, 6.516, 12.073], [3.472, 9.816, 8.237], [10.341, 9.486, 9.747], [1.571, 2.708, 17.951], [3.384, 9.986, 17.291], [1.437, 9.432, 23.74], [5.91, 7.844, 17.875], [0.792, 7.319, 18.668], [5.617, 3.698, 17.75], [2.029, 4.575, 15.907], [6.679, 5.933, 23.743], [3.009, 9.575, 20.005], [5.706, 5.778, 19.49], [1.751, 7.681, 21.923], [9.494, 9.436, 23.69], [9.491, 5.941, 23.697], [5.59, 9.434, 19.851], [8.256, 9.366, 20.05], [5.532, 0.684, 23.311], [4.282, 4.191, 21.73], [8.124, 5.937, 22.221], [5.732, 0.677, 17.935], [4.575, 7.497, 19.631], [4.281, 0.684, 21.725], [7.007, 4.186, 21.927], [4.266, 3.776, 16.126], [7.006, 0.685, 21.927], [3.242, 5.9, 20.157], [4.237, 5.944, 23.688], [8.728, 5.972, 20.05], [5.147, 2.004, 15.387], [5.535, 4.185, 23.314], [4.343, 0.656, 19.616], [7.005, 7.685, 21.929], [4.404, 4.135, 19.61], [1.754, 0.684, 21.923], [9.534, 0.685, 21.737], [9.493, 2.435, 23.692], [6.68, 9.435, 23.743], [1.752, 4.188, 21.917], [2.869, 9.433, 22.207], [4.238, 9.436, 23.68], [9.879, 0.751, 19.622], [1.742, 9.246, 18.277], [0.289, 0.683, 23.318], [9.533, 4.188, 21.738], [5.531, 7.684, 23.315], [7.667, 0.962, 15.492], [0.29, 4.184, 23.318], [0.086, 2.625, 16.524], [0.287, 7.682, 23.321], [8.564, 7.906, 17.876], [1.436, 5.93, 23.741], [8.431, 0.657, 18.125], [1.436, 2.437, 23.734], [3.249, 7.551, 18.152], [3.094, 2.344, 19.918], [7.03, 2.337, 18.455], [2.872, 5.935, 22.21], [8.121, 9.435, 22.219], [4.239, 2.436, 23.679], [9.529, 4.143, 19.542], [6.68, 2.435, 23.738], [5.365, 9.696, 15.614], [8.155, 4.031, 18.05], [8.124, 2.435, 22.217], [9.64, 7.782, 19.663], [2.871, 2.436, 22.205], [5.655, 2.359, 19.91], [8.343, 2.402, 20.072], [9.534, 7.682, 21.737], [0.314, 9.482, 19.838], [1.92, 6.006, 17.548], [6.993, 9.459, 18.425], [4.281, 7.684, 21.727], [10.455, 4.363, 15.323], [0.907, 0.687, 18.086], [8.542, 8.57, 15.4], [6.754, 2.113, 14.419], [7.083, 9.701, 14.448], [2.408, 5.903, 14.118], [0.34, 2.517, 19.676], [6.666, 5.71, 17.595], [8.147, 2.34, 13.298], [3.142, 4.358, 18.047], [2.271, 7.112, 15.904], [3.858, 7.468, 13.793], [6.632, 3.963, 14.921], [4.246, 7.921, 16.171], [6.173, 6.41, 13.59], [2.22, 1.743, 12.608], [4.938, 5.804, 16.361], [9.79, 0.631, 16.111], [0.551, 4.607, 18.316], [4.518, 0.647, 16.43]]}, "structure_after_r2SCAN": {"cell_angstrom": [10.5, 10.5, 29.0], "elements": "O O O O Si Si O Si Si Si Si O O Si O O O O Si O O O Si O O O Si Si O Si Si Si Si O O O O Si O O O Si O Si O O O O Si O O O O O O Si Si O Si O O O O O Si O O O O Si O O Hf O O O O O O O O O O O O O O Hf O Hf O Hf O O Hf O O O O O Hf Hf O Hf O O O O O Hf O Hf Hf Hf O Hf O Hf O Hf O O O O O O Hf Hf Hf O Hf O O O Hf Hf Hf O O O O Hf Hf O Lu O O Al Lu Lu O Lu O O O O O Lu O O O Lu O Al", "tags": "11100110101111110100100100100100010101110111101110000011010011101010010111211112112221122211221212112121222222211222121212121112221211212112111211111111111111111111", "positions_angstrom": [[10.282, 2.107, 11.652], [9.799, 5.524, 15.728], [8.961, 5.393, 12.116], [1.158, 9.436, 7.335], [10.282, 9.322, 8.141], [5.723, 4.485, 13.683], [3.617, 10.043, 12.671], [3.871, 9.848, 6.649], [1.139, 2.837, 12.166], [7.702, 5.45, 6.6], [3.896, 0.197, 9.514], [4.536, 6.582, 11.202], [0.776, 6.118, 10.826], [9.593, 7.106, 16.006], [5.706, 8.46, 12.486], [0.84, 3.802, 13.407], [6.388, 6.367, 6.401], [1.022, 9.712, 12.104], [8.786, 3.986, 8.994], [4.925, 8.612, 6.479], [10.305, 4.383, 9.226], [4.45, 1.598, 8.97], [5.206, 7.167, 7.162], [6.218, 0.376, 12.868], [5.641, 7.363, 8.727], [8.546, 9.056, 5.561], [4.867, 7.059, 12.72], [4.771, 2.083, 7.457], [7.656, 3.997, 5.866], [1.168, 4.818, 9.936], [1.164, 9.407, 5.723], [3.706, 4.853, 8.057], [9.131, 0.048, 5.964], [4.868, 4.928, 9.21], [3.899, 6.18, 7.122], [8.029, 3.64, 10.354], [9.299, 10.493, 7.594], [7.629, 4.791, 11.415], [10.296, 1.07, 14.089], [4.16, 4.072, 13.843], [9.624, 7.906, 7.68], [10.115, 9.381, 11.342], [0.513, 6.6, 13.402], [9.378, 1.327, 12.775], [5.051, 10.076, 10.488], [0.422, 7.996, 5.315], [2.567, 0.379, 10.391], [6.952, 6.035, 10.612], [5.514, 6.244, 9.916], [3.931, 3.467, 7.225], [6.352, 2.299, 7.325], [4.395, 0.877, 6.414], [0.125, 0.099, 5.257], [2.744, 9.601, 5.464], [8.999, -0.128, 12.048], [2.299, 0.192, 11.974], [9.46, 7.758, 6.045], [9.539, 7.914, 11.674], [7.792, 2.586, 6.671], [8.871, 6.288, 5.825], [6.45, 4.113, 12.293], [3.241, 1.146, 16.412], [0.265, 8.22, 16.336], [8.246, 1.367, 5.682], [5.136, 9.983, 12.1], [8.867, 2.793, 7.883], [1.764, 3.683, 10.932], [2.251, 5.004, 8.756], [7.91, 5.144, 8.206], [10.215, 6.473, 12.048], [3.472, 9.816, 8.237], [10.361, 9.492, 9.745], [1.741, 1.727, 17.804], [3.621, 9.209, 17.137], [1.528, 8.443, 23.306], [6.13, 6.888, 17.393], [0.952, 6.34, 18.334], [5.704, 2.744, 17.336], [2.056, 3.888, 15.721], [6.771, 4.944, 23.309], [3.042, 8.692, 19.662], [5.919, 4.75, 19.086], [1.843, 6.692, 21.489], [9.586, 8.447, 23.256], [9.582, 4.952, 23.263], [5.724, 8.443, 19.405], [8.359, 8.406, 19.646], [5.623, -0.305, 22.877], [4.373, 3.202, 21.296], [8.215, 4.948, 21.787], [5.903, -0.238, 17.498], [4.89, 6.48, 19.282], [4.373, -0.305, 21.291], [7.098, 3.197, 21.493], [4.161, 2.988, 15.781], [7.098, -0.304, 21.493], [3.367, 4.914, 19.638], [4.329, 4.955, 23.254], [8.85, 4.983, 19.626], [5.242, 1.356, 15.069], [5.627, 3.196, 22.88], [4.418, -0.414, 19.138], [7.097, 6.696, 21.495], [4.64, 3.096, 19.208], [1.846, -0.305, 21.489], [9.625, -0.304, 21.303], [9.585, 1.446, 23.258], [6.772, 8.446, 23.309], [1.843, 3.198, 21.483], [2.961, 8.444, 21.773], [4.33, 8.447, 23.246], [10.012, -0.225, 19.23], [1.842, 8.253, 17.867], [0.38, -0.306, 22.884], [9.624, 3.198, 21.304], [5.622, 6.696, 22.881], [7.776, 0.404, 15.193], [0.381, 3.195, 22.884], [0.099, 1.738, 16.598], [0.378, 6.693, 22.887], [8.726, 7.092, 17.477], [1.527, 4.941, 23.307], [8.586, -0.31, 17.692], [1.528, 1.448, 23.3], [3.494, 6.819, 17.994], [3.21, 1.315, 19.503], [7.158, 1.388, 17.979], [2.963, 4.946, 21.776], [8.213, 8.446, 21.785], [4.33, 1.447, 23.245], [9.649, 3.169, 19.112], [6.772, 1.446, 23.304], [5.403, 9.006, 15.207], [8.292, 3.11, 17.555], [8.215, 1.446, 21.783], [9.758, 6.796, 19.233], [2.962, 1.448, 21.771], [5.795, 1.37, 19.474], [8.441, 1.436, 19.61], [9.625, 6.693, 21.303], [0.406, 8.485, 19.417], [2.35, 5.079, 17.512], [7.169, 8.533, 17.987], [4.372, 6.694, 21.293], [10.446, 3.439, 15.345], [1.059, -0.283, 17.765], [8.589, 8.014, 15.099], [6.805, 1.6, 14.21], [7.169, 9.161, 14.101], [2.152, 5.535, 14.111], [0.454, 1.54, 19.448], [6.716, 4.691, 17.03], [8.133, 2.226, 13.224], [3.269, 3.209, 17.76], [2.282, 6.532, 15.988], [3.604, 7.11, 13.681], [6.476, 3.653, 14.88], [4.358, 7.215, 15.955], [5.905, 6.149, 13.672], [2.184, 1.67, 12.609], [4.594, 4.977, 16.39], [9.913, -0.145, 15.828], [0.778, 3.732, 18.109], [4.596, -0.091, 16.054]]}, "run_times": ["melt and quench of 2 cells with the learned potential PET-MAD, 64 runs (164 atoms): 2,341 to 5,345 s each on 4 vCPUs (AMD EPYC, Intel Xeon).", "r²SCAN relaxation, 128 runs (164 atoms): 129 to 1,800 s each on 16 vCPUs (AMD EPYC, Intel Xeon).", "HSE06 single point, 4 runs (164 atoms): 453 to 1,175 s each on 16 vCPUs (AMD EPYC, Intel Xeon)."]}